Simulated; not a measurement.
{"formula": "Sn3IrS8", "space_group": "R-3m", "property": "Mössbauer parameters", "of": {"nucleus": "193Ir"}, "method": {"name": "r²SCAN+rVV10", "program": "dft", "known_error": "These runs use's own PAW data, which differ from the ground state's."}, "notes": ["Spin–orbit coupling is left out, which can move the gradients at and beside Sn and Ir. In our tests it moved some heavy elements' by next to nothing, and Bi's in Bi₂Se₃ by over half."], "structure": {"cell": {"a": 7.305, "c": 16.887}, "sites": [["Sn", "9d", 0.5, 0, 0.5], ["Ir", "3b", 0, 0, 0.5], ["S", "6c", 0, 0, 0.2546], ["S", "18h", 0.1552, 0.8448, 0.5795]], "relaxed_in": "r²SCAN+rVV10", "starting_structure": "a calculated one from the Alexandria database"}, "values": {"sites": {"Ir": {"isomer_shift_mm_per_s": -0.65, "quadrupole_splitting_mm_per_s": 0.99, "Vzz_1e21_V_per_m2": 6.43, "asymmetry": 0, "Vzz_axis": "along c"}}}, "ground_state": {"method": "r²SCAN+rVV10", "program": "dft", "energy_above_hull_meV_per_atom": 43, "magnetic_order": "none"}, "notes_on_the_results": {"notes": ["The parameters are for atoms at rest. Velocities are for the γ ray of 73 keV. The splitting has the sign of eQVzz, for the ground level's tabulated quadrupole moment Q of +751 mb (Stone, IAEA, INDC(NDS)-0833, 2021).", "By Löwdin's projections in the DFT code, Ir's d orbitals hold 7.73 electrons, and dxy + dx²−y² − (dxz + dyz)/2 − dz² is +0.05, with z along the axis of Vzz. These counts move charge from anions to cations, so they compare only between sites with like neighbours, and to about 0.03 electron. A positive imbalance makes Vzz more positive, but uneven p orbitals, which aren't counted, often outweigh it.", "The isomer shift is against Ir metal, from the density at the nucleus by a straight line that is fitted to the measured shifts of 7 sites. So few sites make the known error itself unsure, and five of them are complex ions, which we calculated in salts of our own choice.", "The remaining notes are on the crystal's structure and ground state.", "The ground state's Fermi level lies about 0.2 eV below a gap of about 1.4 eV, with 1 hole between them for every 12 atoms."]}, "run_times": {"this_property": ["r²SCAN+rVV10 single point with electric field gradients (12 atoms, 9×9×9 k-mesh): 26 s on 4 vCPUs (Intel Xeon).", "r²SCAN+rVV10 single point with electric field gradients on a coarser k-mesh as a check (12 atoms, 7×7×7 k-mesh): 29 s on 4 vCPUs (Intel Xeon).", "r²SCAN+rVV10 single point (12 atoms, 7×7×7 k-mesh): 12 s on 16 vCPUs (AMD EPYC).", "Together these used 6.9 vCPU-minutes."]}}